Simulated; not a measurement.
{"formula": "Cu5PS4Cl2", "space_group": "Amm2", "property": "refractive index and optical absorption", "method": {"name": "r²SCAN by independent particles, moved to HSE06's gap, without excitons, local fields, phonons or spin–orbit coupling", "program": "dft", "known_error": "In our tests on 54 crystals with direct gaps over 1.2 eV, it missed the refractive index measured below the gap by 3% on average, while Abbe numbers were about a quarter too high, and absorption near the edge was often only half the measured."}, "notes": ["Local fields, which are strong in a molecule or a molecular ion, would lower the index most along its bonds, and can halve the birefringence.", "The onsets share the error of HSE06's gap. In our tests on 80 compounds of Cu or Ag, HSE06 missed the measured gap by 0.35 eV on average, and was usually too narrow.", "The remaining notes are on the crystal's structure and ground state.", "r²SCAN binds monovalent Cu in halides too weakly against divalent Cu and the metal, by 0.3 to 0.5 eV for each Cu atom in our tests against measurement. So it makes the real CuCl, CuBr and CuI unstable, and halides with less Cu too stable.", "r²SCAN puts Cu's and Ag's filled d levels too high, so such a compound's gap is typically 0.6 to 1.1 eV too narrow, and can close."], "values": {"refractive_index_at_long_wavelengths": 2.64, "electronic_permittivity": 6.94, "refractive_index_at_589_nm": 2.86, "refractive_index_at_589_nm_by_polarisation": {"along a": 2.8, "along b": 2.97, "along c": 2.81}, "birefringence_at_long_wavelengths": 0.084, "birefringence_at_589_nm": 0.166, "abbe_number": null, "onset_of_direct_absorption_at_1_per_μm_eV": 2.71, "onset_above_band_gap_eV": 0.1, "onset_of_direct_absorption_at_10_per_μm_eV": 3.06, "direct_absorption_at_589_nm_per_μm": 0, "efficiency_of_an_ideal_solar_cell_0.5_μm_thick_by_direct_absorption_percent": 8.5}, "structure": {"cell": {"a": 6.869, "b": 10.42, "c": 5.725}, "sites": [["Cu", "2a", 0, 0, 0], ["Cu", "8f", 0.301, 0.1664, 0.5003], ["P", "2b", 0.5, 0, 0.9529], ["S", "4c", 0.2522, 0, 0.7459], ["S", "4e", 0.5, 0.1681, 0.1542], ["Cl", "4d", 0, 0.1648, 0.2915]], "relaxed_in": "r²SCAN", "starting_structure": "a calculated one from the Alexandria database"}, "ground_state": {"method": "r²SCAN", "program": "dft", "energy_above_hull_meV_per_atom": 46, "magnetic_order": "none"}, "notes_on_the_results": {"notes": ["Every transition is moved up by 1.01 eV, which makes the least direct gap 2.67 eV, as in HSE06. The band gap in HSE06 is 2.61 eV, and without phonons nothing is absorbed between the two.", "The transition across r²SCAN's least direct gap, at Γ, is allowed: its Kane energy 2|p|²/m is 1.76 eV, as a mean over polarisations (0.00 along a, 5.3 along b and 0.00 along c). Another strong transition lies only 0.15 eV higher, and isn't counted.", "Some polarisation reaches 1 per μm at 2.68 eV, and at 2.85 eV all of them do, a spread of 0.17 eV. By axis, it is first reached at 2.85 eV along a, 2.68 eV along b and 2.83 eV along c.", "Up to 10 eV, the mean ε₂, smoothed by 0.1 eV, has peaks of 9.4 at 4.3 eV and 7.3 at 7.6 eV.", "The mean index rises by 0.2589 from 656 to 486 nm, for an Abbe number of 7.2, which doesn't count, since the crystal absorbs at or near those wavelengths.", "Sunlight (AM1.5G) offers 5.0 mA/cm² above the band gap of 2.61 eV, of which a film 500 nm thick on a mirror, with no reflection at its front, absorbs 4.0 by direct transitions. With only the radiative loss of a perfect absorber with that gap, a film's efficiency would be 8.5%."]}, "run_times": {"this_property": ["HSE06 single point with band energies (12 atoms, 48 k-points, bands at 6 k-points): 43 s on 16 vCPUs (Intel Xeon).", "r²SCAN single point with independent-particle optics (12 atoms, 96 k-points, 48-point k-mesh for the optics, 111 bands, k·p interpolation between the k-points): 46 s on 4 vCPUs (Intel Xeon).", "r²SCAN single point with independent-particle optics (12 atoms, 96 k-points, 1 k-point for the optics, 19 empty bands): 38 s on 4 vCPUs (Intel Xeon).", "Together these used 17 vCPU-minutes."]}}